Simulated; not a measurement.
{"formula": "In2Ge3Br8", "space_group": "C2/m", "property": "electric field gradients and quadrupole couplings", "method": {"name": "r²SCAN+rVV10", "program": "dft", "known_error": "In our tests on 74 crystals, 83 quadrupole couplings of various elements lay typically 10% from the measured ones, and within 25% four times in five, though small ones can be far off."}, "notes": ["The gradients are for atoms at rest. Vzz is the tensor's principal value of largest size. A coupling is the size of eQVzz/h, for the isotope's tabulated quadrupole moment Q (Stone, IAEA, INDC(NDS)-0833, 2021). A site's number counts its element's sites in the structure's order.", "Spin–orbit coupling is left out, which can move the gradients at and beside In. In our tests it moved some heavy elements' by next to nothing, and Bi's in Bi₂Se₃ by over half.", "The remaining notes are on the crystal's structure and ground state.", "The gap of a halide in r²SCAN+rVV10 is typically 25 to 35% too narrow, by our tests."], "structure": {"cell": {"a": 15.747, "b": 7.944, "c": 7.149, "beta": 107.29}, "sites": [["In", "4i", 0.2501, 0, 0.8204], ["Ge", "2a", 0, 0, 0], ["Ge", "4h", 0, 0.2593, 0.5], ["Br", "4i", 0.1156, 0, 0.3836], ["Br", "4i", 0.3936, 0, 0.5634], ["Br", "8j", 0.1028, 0.2501, 0.8949]], "relaxed_in": "r²SCAN+rVV10", "starting_structure": "a calculated one from the Alexandria database"}, "values": {"sites": {"In": {"Vzz_1e21_V_per_m2": -3.07, "asymmetry": 0.05, "isotope": "115In", "quadrupole_coupling_size_MHz": 57.4, "highest_NQR_line_MHz": 9.56}, "Ge1": {"Vzz_1e21_V_per_m2": -0.87, "asymmetry": 0.26, "isotope": "73Ge", "quadrupole_coupling_size_MHz": 4.11, "highest_NQR_line_MHz": 0.681}, "Ge2": {"Vzz_1e21_V_per_m2": -1.42, "asymmetry": 0.4, "isotope": "73Ge", "quadrupole_coupling_size_MHz": 6.74, "highest_NQR_line_MHz": 1.11}, "Br1": {"Vzz_1e21_V_per_m2": 10.7, "asymmetry": 0.06, "Vzz_axis": "towards a neighbouring Ge", "isotope": "79Br", "quadrupole_coupling_size_MHz": 79.9, "highest_NQR_line_MHz": 40.0}, "Br2": {"Vzz_1e21_V_per_m2": -25.5, "asymmetry": 0.15, "Vzz_axis": "at 89° to its shortest bond (to Ge)", "isotope": "79Br", "quadrupole_coupling_size_MHz": 190, "highest_NQR_line_MHz": 95.4}, "Br3": {"Vzz_1e21_V_per_m2": -13.2, "asymmetry": 0.29, "Vzz_axis": "at 89° to its shortest bond (to Ge)", "isotope": "79Br", "quadrupole_coupling_size_MHz": 98.8, "highest_NQR_line_MHz": 50.1}}}, "ground_state": {"method": "r²SCAN+rVV10", "program": "dft", "energy_above_hull_meV_per_atom": 175, "magnetic_order": "none"}, "notes_on_the_results": {"notes": ["By Löwdin's projections, Br1's p orbital along the axis of Vzz holds 1.68 electrons, and the two across it 1.81 each on average; Br2's p orbital along the axis of Vzz holds 1.93 electrons, and the two across it 1.66 each on average; Br3's p orbital along the axis of Vzz holds 1.85 electrons, and the two across it 1.72 each on average. These counts move charge from anions to cations, so they compare only between sites with like neighbours, and to about 0.03 electron. In our tests such counts followed large changes of a gradient, but not always those of about 10%."]}, "run_times": {"this_property": ["r²SCAN+rVV10 single point with electric field gradients (13 atoms, 100 k-points): 12 s on 16 vCPUs (Intel Xeon).", "r²SCAN+rVV10 single point (13 atoms, 100 k-points): 14 s on 16 vCPUs (Intel Xeon).", "Together these used 6.9 vCPU-minutes."]}}